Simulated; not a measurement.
{"formula": "ScRh", "space_group": "Pm-3m", "property": "Raman spectrum", "method": {"name": "harmonic modes at Γ, from force constants by perturbation theory in r²SCAN", "program": "The DFT code, with our own scripts for the modes and their symmetries", "known_error": "In our tests on 8 metals, half of 23 measured Raman lines were met within 2.1%, but three were 13 to 15% off."}, "notes": ["The k-points can move a metal's low modes far: in our tests a denser mesh raised one by half in one metal, and made a large imaginary one real in another."], "structure": {"cell": {"a": 3.21}, "sites": [["Sc", "1a", 0, 0, 0], ["Rh", "1b", 0.5, 0.5, 0.5]], "relaxed_in": "r²SCAN", "starting_structure": "a measured one from the Crystallography Open Database"}, "values": {"lines_allowed_by_symmetry": 0, "strongest_line_cm-1": null, "strongest_line_percent_of_area": null, "strongest_line_efficiency_1e-9_per_cm_per_sr": 0, "total_efficiency_1e-9_per_cm_per_sr": 0, "lines": [], "optical_modes_by_where_symmetry_allows_them": {"infrared": "T1u"}}, "ground_state": {"method": "r²SCAN", "program": "dft", "energy_above_hull_meV_per_atom": 0, "magnetic_order": "none"}, "notes_on_the_results": {"notes": ["There is no first-order Raman line. Weaker scattering by pairs of phonons isn't calculated.", "A separate calculation of its harmonic spectrum, by frozen waves, found no imaginary mode at its own wavevectors."]}, "run_times": {"this_property": ["r²SCAN DFPT Γ-point phonons with their ground state (2 atoms, 6,912 k-points): 30 s on 16 vCPUs (AMD EPYC)."]}}